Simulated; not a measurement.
{"formula": "ZrWO4", "space_group": "I4_1/amd", "property": "electric field gradients and quadrupole couplings", "method": {"name": "r²SCAN+U (U = 3 eV on W)", "program": "dft", "known_error": "In our tests on 74 crystals, none a known magnet or with a U, 83 quadrupole couplings lay typically 10% from the measured ones, but small ones can be far off, and in four salts with nearly degenerate d orbitals Fe's Mössbauer splittings were mostly 1.6 to 3 times too large."}, "notes": ["The gradients are for atoms at rest. Vzz is the tensor's principal value of largest size. A coupling is the size of eQVzz/h, for the isotope's tabulated quadrupole moment Q (Stone, IAEA, INDC(NDS)-0833, 2021).", "Spin–orbit coupling is left out, which can move the gradients at and beside W. In our tests it moved some heavy elements' by next to nothing, and Bi's in Bi₂Se₃ by over half.", "We haven't compared a gradient at W with measurement, so the known error doesn't cover it.", "The gradients are those of the magnetic state, whose order, uneven filling of the orbitals or slight distortion can give a site a gradient or an asymmetry that the structure's symmetry forbids. Where it makes a site's atoms differ, the largest is given. An NQR line leaves out the hyperfine field of that order, which would split it.", "The remaining notes are on the crystal's structure and ground state.", "The gap in r²SCAN+U may be too narrow, but a U on Mo or W can also open a gap in a crystal that is really a metal.", "The magnetic orders were compared without spin–orbit coupling, which is strong on W, and can change which is lowest.", "r²SCAN+U can choose the wrong magnetic order, or give one to a crystal that really has none."], "caution": "Some of these results are doubtful; see the notes after them.", "values": {"sites": {"Zr": {"Vzz_1e21_V_per_m2": 1.38, "asymmetry": 0.0, "isotope": "91Zr", "quadrupole_coupling_size_MHz": 5.88, "highest_NQR_line_MHz": 1.76}, "W": {"Vzz_1e21_V_per_m2": -3.81, "asymmetry": 0.0}, "O": {"Vzz_1e21_V_per_m2": -3.01, "asymmetry": 0.98, "isotope": "17O", "quadrupole_coupling_size_MHz": 1.86, "highest_NQR_line_MHz": 0.495}}}, "structure": {"origin_choice": 2, "cell": {"a": 5.026, "c": 10.055}, "sites": [["Zr", "4a", 0, 0.75, 0.125], ["W", "4b", 0, 0.25, 0.375], ["O", "16f", 0.2561, 0, 0]], "relaxed_in": "r²SCAN+U (U = 3 eV on W)", "starting_structure": "a calculated one from the Alexandria database"}, "ground_state": {"method": "r²SCAN+U", "program": "dft", "energy_above_hull_meV_per_atom": 42, "magnetic_order": "ferromagnetic"}, "notes_on_the_results": {"notes": ["By Löwdin's projections, O's p orbital along the axis of Vzz holds 1.71 electrons, and the two across it 1.65 each on average. These counts move charge from anions to cations, so they compare only between sites with like neighbours, and to about 0.03 electron. In our tests an imbalance of under 0.2 electron followed the gradient poorly.", "Where the asymmetry is near 1, Vzz's sign and axis say little.", "The remaining notes are on the crystal's structure and ground state.", "The electrons with a U may settle in several states, and this is the lowest that a search found in this cell."]}, "run_times": {"this_property": ["r²SCAN+U single point with electric field gradients (12 atoms, 288 k-points, spin-polarised): 22 s on 4 vCPUs (AMD EPYC).", "r²SCAN+U single point (12 atoms, 288 k-points, spin-polarised): 28 s on 4 vCPUs (AMD EPYC).", "Together these used 3.3 vCPU-minutes."]}}